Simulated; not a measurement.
{"formula": "Na2Cu4S3", "space_group": "C2/m", "property": "point defect", "of": {"defect": "Zn on Cu's site", "site": ["Cu", "4i", 0.0896, 0, 0.0079]}, "method": {"name": "HSE06 supercell at one k-point, with the atoms held where r²SCAN left them after a search in PBEsol, and corrected for its size", "program": "VASP 6.6.1, with our DFT code for the band gap and the permittivities, our DFT code for the step to the valence-band top, and pydefect 0.10.1 for the correction", "known_error": "Twenty donors' levels were 0.13 eV from measured ones on average, but the eight deeper than 0.1 eV were 0.3 off and the worst 1.2. Any check of this hybrid's levels against measurement, here or in the notes, used r²SCAN's step from the supercell's highest filled level to the valence-band top. None was repeated with the hybrid's own step, which is used here. That step is calculated in our DFT code, and is taken to be the same in VASP."}, "notes": ["Only the nearest neighbours are listed, so longer bonds may be left out.", "The remaining notes are on the crystal's structure and ground state.", "r²SCAN puts Cu's and Ag's filled d levels too high, so such a compound's gap is typically 0.6 to 1.1 eV too narrow, and can close."], "caution": "Some of these results are doubtful; see the notes after them.", "values": {"host_band_gap_eV": 0.78, "stable_charges": [1, 0, -1], "transition_levels": [{"charges": "+1/0", "above_valence_band_eV": null, "below_conduction_band_eV": null}, {"charges": "0/-1", "above_valence_band_eV": null, "below_conduction_band_eV": null}]}, "structure": {"cell": {"a": 15.959, "b": 3.798, "c": 10.198, "beta": 107.92}, "sites": [["Na", "4i", 0.1688, 0, 0.3423], ["Na", "4i", 0.3122, 0, 0.1573], ["Cu", "4i", 0.0896, 0, 0.0079], ["Cu", "4i", 0.0863, 0, 0.5869], ["Cu", "4i", 0.475, 0, 0.8676], ["Cu", "4i", 0.4843, 0, 0.6178], ["S", "4i", 0.0282, 0, 0.7722], ["S", "4i", 0.3355, 0, 0.8859], ["S", "4i", 0.3509, 0, 0.4554]], "relaxed_in": "r²SCAN", "starting_structure": "a measured one from the Crystallography Open Database"}, "ground_state": {"method": "r²SCAN", "program": "our DFT code", "energy_above_hull_meV_per_atom": 19, "magnetic_order": "none"}, "notes_on_the_results": {"notes": ["Charges from +1 to −1 were calculated, in a supercell of 54 atoms whose images lie 9.8 Å apart. There, at one mean-value k-point, away from Γ, VASP relaxed twelve defect structures with PBEsol, and then, with r²SCAN, the best at each charge that the defect held. A relaxation stops, often at its first step in the second functional, once it is predicted to gain under 4 meV more in the first or 8 meV in the second, and that gain is counted. One that runs out of steps may have up to 50 meV left. The size correction (after Kumagai and Oba) uses a static permittivity of 10.3 to 16.0 by axis, from our DFT code's perturbation theory with r²SCAN. That functional gives this crystal a direct gap of only 0.13 eV, so the permittivity is a rough one, from a coarse k-mesh that avoids the points of high symmetry. Of three sites it is on the one that is lowest at a charge of +1, by 0.10 and 0.14 eV in PBEsol. Its other charges were started only there, and on another site its levels may differ. Of the four sites that Cu has, only three were calculated.", "VASP then ran HSE06 on three of the defect's structures and on the perfect cell, with the atoms held. Those are the states that were stable in r²SCAN or might become so, and the hybrid hasn't tested any other charge. The valence-band top is the perfect cell's highest level, moved by HSE06's own step from its k-point to the true top, and the gap of 0.8 eV is HSE06's by our DFT code. The step from the perfect cell's highest filled level to the valence-band top is 0.18 eV, by two HSE06 runs in our DFT code on r²SCAN's structures: the perfect supercell at its one k-point, and the crystal's own cell on a k-mesh. Having only one k-point shifts that level, usually downwards through the exact exchange, and counting the step from it cancels that error.", "A carrier that is widely spread in r²SCAN isn't shown to be localised in the hybrid. In so small a cell its exchange with itself and the size correction then make its level too deep, so that isn't settled.", "As the Fermi level rises through the gap, the defect's charge goes from +1 to 0, then −1. (+1/0) isn't settled, and came out 0.56 eV above the valence-band top and 0.22 eV below the conduction-band bottom. (0/−1) isn't settled, and came out 0.65 eV above the valence-band top and 0.13 eV below the conduction-band bottom.", "Counting from the valence-band top, the study from r²SCAN's energies, in the same gap, has (+1/−1) unsettled at 0.62 eV.", "At a charge of +1, it has 3 S at 2.34 Å and 5 Cu at 2.63 to 2.83 Å, where Cu had 3 S at 2.30 to 2.33 Å and 5 Cu at 2.66 to 2.81 Å. At a charge of 0, with one unpaired electron, it has 3 S at 2.39 Å and 5 Cu at 2.58 to 2.78 Å, where Cu had 3 S at 2.30 to 2.33 Å and 5 Cu at 2.66 to 2.81 Å. At a charge of −1, it has 3 S at 2.42 Å and 5 Cu at 2.52 to 2.73 Å, where Cu had 3 S at 2.30 to 2.33 Å and 4 Cu at 2.66 to 2.72 Å.", "Not every starting structure settled in the search for a distortion that traps an electron at a charge of +1, so a lower state at a charge of 0 may have been missed."]}, "run_times": {"this_property": ["Our DFT code, r²SCAN single point (18 atoms, 36 k-points): 15 s on 4 vCPUs (AMD EPYC).", "Our DFT code, HSE06 single point, 2 runs (18 atoms, 60 k-points): 3.0 to 3.8 min each on 16 vCPUs (AMD EPYC).", "Our DFT code, HSE06 single point with band energies (18 atoms, 60 k-points, bands at 5 k-points): 6.9 min on 16 vCPUs (AMD EPYC).", "Our DFT code, r²SCAN single point with band energies (18 atoms, 60 k-points, bands at 4 k-points): 18 s on 4 vCPUs (AMD EPYC).", "Our DFT code, r²SCAN DFPT permittivity and Born charges with their ground state (18 atoms, 36 k-points): 5.8 min on 16 vCPUs (AMD EPYC).", "Our DFT code, r²SCAN DFPT Γ-point phonons with their ground state (18 atoms, 36 k-points): 30 min on 16 vCPUs (AMD EPYC).", "pydefect, finite-size charge corrections, 14 runs: 2 to 3 s each on 4 vCPUs, summing to 37 s.", "Our DFT code, HSE06 single point of the perfect supercell for the step to the valence-band top (54 atoms, 1 k-point): 26 s on 16 vCPUs (Intel Xeon).", "Our DFT code, HSE06 single point with band edges for the step to the valence-band top (18 atoms, 84 k-points): 53 s on 16 vCPUs (Intel Xeon).", "Its runs, timed or not, include those on the perfect crystal, and the semilocal search for the defect's structures."]}}